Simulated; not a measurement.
{"series": "Loss of SMe from Al(SMe)Z2 as a radical, in the gas", "what_changes": "the ligand Z, which stays", "about": "These values are gathered from the members' own records, and the series may have further members that aren't given here. A pair of members is compared in the methods that have both. The methods disagree on it if two put it in opposite orders, each by more than any stated margin, and it's otherwise too close to tell if one is within that margin. Signs are counted likewise. A percentage is null where the mean size is within the margin. Agreement between methods doesn't show that they're right.", "quantities": [{"quantity": "the reaction's enthalpy at 298 K, in kJ/mol", "methods_and_checks": ["Single points, in Gaussian bases, on PBE0-D3(BJ) structures, with shared vibrational and spin–orbit terms. CCSD(T) is in a triple-zeta basis, with MP2's correction to quadruple zeta. A member may never have been made. The check that follows covers only the members that are marked as within it. On 36 measured main-group bond enthalpies (nearly all to H, halogens or alkyls, and none of them to Ga or In), ωB97M-V is off by a mean of 10 kJ/mol (3.1%), and passes the marks that were set beforehand."], "members": [{"member": "AlH2(SMe) (Z = H)", "ωB97M-V": 385.5, "PBE0-D3(BJ)": 367.4, "r²SCAN-D4": 365.2, "ωB97M(2)": 382.3, "CCSD(T)": 378.4}, {"member": "AlMe2(SMe) (Z = Me)", "ωB97M-V": 389.6, "PBE0-D3(BJ)": 369.6, "r²SCAN-D4": 367.3, "ωB97M(2)": 386.1, "CCSD(T)": 382.8}, {"member": "AlCl2(SMe) (Z = Cl)", "ωB97M-V": 371.1, "PBE0-D3(BJ)": 353.7, "r²SCAN-D4": 350.5, "ωB97M(2)": 366.9, "CCSD(T)": 366.7}, {"member": "Al(SMe)3 (Z = SMe, methanethiolato)", "ωB97M-V": 374.2, "PBE0-D3(BJ)": 354.2, "r²SCAN-D4": 350.7, "ωB97M(2)": 370.4, "CCSD(T)": 367.3}], "agreement": {"margin": 4.0, "all methods": {"on_each_member's_sign": {"agree": 4, "disagree": 0}, "on_each_pair's_order": {"agree": 4, "disagree": 0, "too_close_to_tell": 2}}, "PBE0-D3(BJ) against ωB97M-V": {"on_each_member's_sign": {"agree": 4, "disagree": 0}, "on_each_pair's_order": {"agree": 4, "disagree": 0, "too_close_to_tell": 2}, "mean_difference": -18.9, "mean_absolute_difference_as_percent_of_the_mean_size": 5.0, "mean_absolute_difference_in_changes_between_members_as_percent_of_their_mean_size": 14.5}, "r²SCAN-D4 against ωB97M-V": {"on_each_member's_sign": {"agree": 4, "disagree": 0}, "on_each_pair's_order": {"agree": 4, "disagree": 0, "too_close_to_tell": 2}, "mean_difference": -21.7, "mean_absolute_difference_as_percent_of_the_mean_size": 5.7, "mean_absolute_difference_in_changes_between_members_as_percent_of_their_mean_size": 16.9}, "ωB97M(2) against ωB97M-V": {"on_each_member's_sign": {"agree": 4, "disagree": 0}, "on_each_pair's_order": {"agree": 4, "disagree": 0, "too_close_to_tell": 2}, "mean_difference": -3.68, "mean_absolute_difference_as_percent_of_the_mean_size": 1.0, "mean_absolute_difference_in_changes_between_members_as_percent_of_their_mean_size": 4.9}, "CCSD(T) against ωB97M-V": {"on_each_member's_sign": {"agree": 4, "disagree": 0}, "on_each_pair's_order": {"agree": 5, "disagree": 0, "too_close_to_tell": 1}, "mean_difference": -6.3, "mean_absolute_difference_as_percent_of_the_mean_size": 1.7, "mean_absolute_difference_in_changes_between_members_as_percent_of_their_mean_size": 12.3}}}, {"quantity": "the length of the bond that breaks, in Å", "methods_and_checks": ["Relaxed in PBE0-D3(BJ), in the DFT code. On 33 measured gas-phase bond lengths, PBE0-D3(BJ) is off by a mean of 0.009 Å (0.5%), and passes the marks that were set beforehand."], "members": [{"member": "AlH2(SMe) (Z = H)", "PBE0-D3(BJ)": 2.167}, {"member": "AlMe2(SMe) (Z = Me)", "PBE0-D3(BJ)": 2.186}, {"member": "AlCl2(SMe) (Z = Cl)", "PBE0-D3(BJ)": 2.15}, {"member": "Al(SMe)3 (Z = SMe, methanethiolato)", "PBE0-D3(BJ)": 2.173}]}]}